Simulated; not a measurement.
{"formula": "AlSbO4", "space_group": "Cmmm", "property": "dielectric response", "method": {"name": "r²SCAN perturbation theory, at 0 K", "program": "dft", "known_error": "In our tests against measurements, in r²SCAN, electronic permittivities of main-group and closed-shell compounds were typically 4% too high (65 crystals), and static ones under 20 were 4% off (85, mostly measured at room temperature)."}, "notes": ["The indices and the reflectance, at normal incidence, hold well below the gap and above the vibrations, and the polarisability is by Clausius and Mossotti's relation. A single permittivity is a mean over directions, and the single index and the reflectance follow from the mean electronic permittivity. The principal indices are listed lowest first, and the birefringence is their spread.", "Tensors have x along a and y in the plane of a and b, and a Born tensor is that of the atom at its site's listed position, with a row for each direction of the field. An element's sites are numbered in the structure's order.", "The listed frequencies are harmonic, at Γ and transverse, with each degenerate set given once. Stability away from Γ wasn't calculated.", "The values leave out spin–orbit coupling.", "The remaining notes are on the crystal's structure and ground state.", "The gap in r²SCAN is typically 20 to 30% too narrow, by our tests."], "values": {"static_permittivity": 10.4, "electronic_permittivity": 3.68, "ionic_permittivity": 6.67, "refractive_index": 1.92, "principal_refractive_indices": [1.837, 1.952, 1.967], "birefringence": 0.13, "reflectance_below_the_gap": 0.099, "electronic_polarisability_Å3_per_formula_unit": 6.9, "static_permittivity_tensor": [[10.9, 0, 0], [0, 10.1, 0], [0, 0, 10.1]], "electronic_permittivity_tensor": [[3.81, 0, 0], [0, 3.37, 0], [0, 0, 3.87]], "born_charges_e": [{"site": "Al", "mean": 3.37, "tensor": [[3.3, 0, 0], [0, 3.62, 0], [0, 0, 3.19]]}, {"site": "Sb", "mean": 4.6, "tensor": [[4.59, 0, 0], [0, 3.75, 0], [0, 0, 5.45]]}, {"site": "O1", "mean": -2.02, "tensor": [[-2.63, 0, 0], [0, -1.4, 0], [0, 0, -2.02]]}, {"site": "O2", "mean": -1.97, "tensor": [[-1.31, 0, 0], [0, -2.28, 0], [0, 0, -2.3]]}], "infrared_active_frequencies_cm-1": [239, 317, 325, 415, 463, 487, 613, 652, 660], "permittivity_that_each_adds": [0.13, 1.72, 0.95, 0.96, 0.02, 1.88, 0.08, 0.32, 0.61], "other_optical_frequencies_cm-1": [165, 429, 452, 554, 672, 814], "highest_polar_longitudinal_frequency_cm-1": 842}, "measured": ["Measured on AlSbO4 (P42/mnm): static permittivity 6.3 (ceramic, at 4 GHz)."], "structure": {"cell": {"a": 6.287, "b": 6.453, "c": 3.016}, "sites": [["Al", "2a", 0, 0, 0], ["Sb", "2c", 0.5, 0, 0.5], ["O", "4h", 0.1895, 0, 0.5], ["O", "4i", 0, 0.2984, 0]], "relaxed_in": "r²SCAN", "starting_structure": "a calculated one from the Materials Project"}, "ground_state": {"method": "r²SCAN", "program": "dft", "energy_above_hull_meV_per_atom": 8, "magnetic_order": "none"}, "notes_on_the_results": {"notes": ["Of the 6.67 that the ions add to the mean permittivity, 1.88 comes from the vibration at 487 cm⁻¹ (kinetic energy 57% O and 37% Al), 1.72 from that at 317 cm⁻¹ (79% O, 11% Sb and 10% Al) and 0.96 from that at 415 cm⁻¹ (87% Al). The lowest vibration that adds 0.1 or more is at 239 cm⁻¹ (48% Al, 31% Sb and 22% O), and adds 0.13. The polar vibrations' mean frequency, weighted by what each adds and taken over inverse squares, is 388 cm⁻¹.", "The lowest optical vibration's kinetic energy is 100% O, and the highest one's 100% O.", "The structure's symmetry forbids piezoelectricity.", "The remaining notes are on the crystal's structure and ground state.", "The crystal lies 8 meV per atom above another structure of this formula, one from OQMD in space group I4_1md."]}, "run_times": {"this_property": ["r²SCAN DFPT Γ-point phonons, permittivity and Born charges with their ground state (6 atoms, 216 k-points, further k-points of its own for the field's response): 17 s on 4 vCPUs (Intel Xeon 6975P-C)."]}}